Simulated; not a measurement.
{"formula": "Nb5CrRu10B4", "space_group": "P4/m", "property": "altermagnetism and spin splitting", "method": {"name": "r²SCAN", "program": "dft", "known_error": "Its classing of a given order agreed with a second analysis for all 137 antiferromagnets in our tests, so it is as sure as the calculated order and structure."}, "notes": ["The remaining notes are on the crystal's structure and ground state.", "r²SCAN can give a metal moments that are too large, or that the real one lacks, and can choose the wrong order."], "caution": "The crystal's structure or ground state is in some doubt; see the notes after the results.", "values": {"is_altermagnet": false, "largest_spin_moment_within_a_sphere_μB": 2.23}, "structure": {"cell": {"a": 9.34, "c": 2.982}, "sites": [["Nb", "1a", 0, 0, 0], ["Nb", "4j", 0.1795, 0.3258, 0], ["Cr", "1c", 0.5, 0.5, 0], ["Ru", "2f", 0, 0.5, 0.5], ["Ru", "4k", 0.0725, 0.7808, 0.5], ["Ru", "4k", 0.2854, 0.5691, 0.5], ["B", "4j", 0.1262, 0.6188, 0]], "relaxed_in": "r²SCAN", "starting_structure": "a calculated one from the Materials Project"}, "ground_state": {"method": "r²SCAN", "program": "dft", "energy_above_hull_meV_per_atom": 0, "magnetic_order": "antiferromagnetic", "kind_of_order_is_decided_in_this_method": false}, "notes_on_the_results": {"notes": ["In the calculated order, spins are parallel out to 8.95 Å, and opposed in all of the Cr–Cr pairs at 9.34 Å and in all at 9.80 Å. The real crystal's pattern can be another.", "It isn't an altermagnet, since a translation takes one spin's atoms to the other's, which makes the two spins' bands the same at every k-point. None of the orders that were searched is one.", "The remaining notes are on the crystal's structure and ground state.", "The magnetic order is undecided, since the lowest states are too close to rank with confidence."]}}